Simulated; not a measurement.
{"formula": "LiCoInF6", "space_group": "P4_2nm", "property": "relaxed structure and formation energy", "method": {"name": "r²SCAN+U (U = 2.3 eV on Co)", "program": "dft", "known_error": "On oxides and halides with a U in our tests, it missed measured formation enthalpies by 0.03 eV per atom and volumes by 1% on average. Its competing phases and elements may have used any of our builds. Put on one zero, their energies agreed within 0.13 meV per atom in nine of ten, but about one magnetic run in fifty ended in another state."}, "notes": ["A learned potential took the relaxation's first steps, and DFT finished it. No distortion of lower symmetry was looked for, except any that an order of spins or orbitals brings, so the crystal may be unstable against one.", "The hull is built from a list of measured and predicted phases of these elements, in the same method. Most of those were relaxed by a learned potential and then loosely by DFT, which in a few left the potential's cell as it was.", "The energies of the metals with a U, and of O₂, F₂ and Cl₂, each have a shift that is fitted to measured formation enthalpies.", "In our tests on fluorides of Cr and Co, the method favoured the metal's higher valence by about 0.2 eV per metal atom, which bears on the energy above the hull.", "A label such as F1 counts that element's sites, in the structure's order.", "The formation energy is relative to bcc Li, Co's fitted energy, tetragonal In and F₂'s fitted energy.", "Our list of phases has no other structure of this formula, so none was compared.", "Its gap is called direct or indirect in the zone of the magnetic cell, which is twice as large as the crystal's primitive cell and folds its bands.", "In our tests on five chlorides and bromides, the gap in r²SCAN with a U was up to 1.5 eV too narrow. We have tested no fluoride, whose gap may be several eV too narrow.", "r²SCAN+U can choose the wrong magnetic order, or give one to a crystal that really has none."], "caution": "Some of these results are doubtful; see the notes after them.", "values": {"formation_energy_eV_per_atom": -2.758, "energy_above_hull_meV_per_atom": 7, "band_gap_eV": 3.57, "gap_is_direct": true, "least_direct_gap_eV": 3.57, "density_g_per_cm3": 4.54, "volume_Å3_per_atom": 11.98, "magnetic_order": "antiferromagnetic", "kind_of_order_is_decided_in_this_method": false, "net_moment_μB_per_formula_unit": 0.0, "dimensions_of_bonding": 3, "is_polar": true, "nearest_neighbours_Å": {"Co–F": 2.02, "Li–F": 2.02, "In–F": 2.08}, "neighbours": {"Li": "6 F (2 at 2.02, 2 at 2.03 and 2 at 2.08 Å) [LiF₆ octahedron, angles 79 to 100°]", "Co": "6 F (2 at 2.02, 2 at 2.05 and 2 at 2.06 Å) [CoF₆ octahedron, angles 78 to 101°]", "In": "6 F (2 at 2.08 and 4 at 2.09 Å) [InF₆ octahedron, angles 79 to 100°]", "F1": "1 Li at 2.02 Å, 1 Co at 2.05 Å and 1 In at 2.08 Å", "F2": "1 Li at 2.03 Å, 1 Co at 2.06 Å and 1 In at 2.09 Å", "F3": "1 Co at 2.02 Å, 1 Li at 2.08 Å and 1 In at 2.09 Å"}, "shortest_distances_of_other_pairs_Å": {"Li–Co": 3.15, "Co–In": 3.18, "Li–In": 3.19}, "lowest_mixture_of_other_formulas": [{"formula": "LiInF4", "space_group": "I4_1/a", "share_of_atoms": 0.667, "formation_energy_eV_per_atom": -2.967, "structure_is_from": "our own calculations"}, {"formula": "CoF2", "space_group": "P4_2/mnm", "share_of_atoms": 0.333, "formation_energy_eV_per_atom": -2.363, "structure_is_from": "the Materials Project"}], "energy_above_that_mixture_meV_per_atom": 7}, "structure": {"cell": {"a": 4.759, "c": 9.519}, "sites": [["Li", "2a", 0, 0, 0], ["Co", "2a", 0, 0, 0.331], ["In", "2a", 0, 0, 0.6648], ["F", "4c", 0.1915, 0.1915, 0.1639], ["F", "4c", 0.1982, 0.1982, 0.4961], ["F", "4c", 0.1993, 0.1993, 0.8325]], "relaxed_in": "r²SCAN+U (U = 2.3 eV on Co)", "before_relaxation": {"source": "a calculated one from the Alexandria database", "space_group": "P4_2nm", "cell": {"a": 4.84, "c": 9.646}, "sites": [["Li", "2a", 0, 0, 0], ["Co", "2a", 0, 0, 0.3307], ["In", "2a", 0, 0, 0.6649], ["F", "4c", 0.1917, 0.1917, 0.1652], ["F", "4c", 0.1962, 0.1962, 0.4953], ["F", "4c", 0.2005, 0.2005, 0.8318]]}}, "notes_on_the_results": {"notes": ["The lowest orders that were compared lie within 1 meV per magnetic atom of each other, so in this method the crystal would order only below about 10 K, if at all, unless other pairs of spins couple more strongly.", "Through its 6 F, Li shares edges with 1 Co and 1 In, and corners with 4 Co and 4 In. Through its 6 F, Co shares edges with 1 Li and 1 In, and corners with 4 Li and 4 In. Through its 6 F, In shares edges with 1 Li and 1 Co, and corners with 4 Li and 4 Co.", "The magnetic order is undecided, since the lowest states are too close to rank with confidence.", "The gap depends on the order: in r²SCAN+U and on the same k-points, another state, with a net moment of 3.0 μB per formula unit, has a gap that is 0.10 eV narrower.", "Occupations of the d shells' natural orbitals, out of 1 for each spin, with U = 2.3 eV on Co: Co, majority 1.00 × 5 and minority 1.00 × 2, 0.09, 0.08, 0.03.", "The electrons with a U may settle in several states, and this is the lowest that a search found in this cell."]}, "run_times": {"relaxation_and_ground_state": ["The learned potential PET-OMat, first guess at the structure, which DFT may not use (18 atoms): 8 s on 4 vCPUs (AMD EPYC).", "r²SCAN+U single point, 12 runs: from 17 s (18 atoms, 75 k-points, light settings) to 75 s (36 atoms, 12 k-points, spin-polarised, light settings) on 4 vCPUs (Intel Xeon), summing to 9.9 min.", "r²SCAN+U single point, 5 runs (spin-polarised): from 12 s (36 atoms, 32 k-points, light settings) to 33 s (36 atoms, 96 k-points) on 16 vCPUs, summing to 98 s.", "r²SCAN+U search for the lowest filling of the orbitals, 2 runs (spin-polarised, light settings): 83 s (36 atoms, 12 k-points) and 3.6 min (18 atoms, 18 k-points) on 4 vCPUs (Intel Xeon).", "r²SCAN+U relaxation (18 atoms, 75 k-points, spin-polarised, 6 steps): 16 s on 16 vCPUs (Intel Xeon).", "r²SCAN+U single point with band energies, 2 runs (36 atoms, 96 k-points, spin-polarised): 52 s (bands at 5 k-points) and 1.7 min (bands at 74 k-points) on 16 vCPUs (Intel Xeon).", "Together these used 2.2 vCPU-hours."]}}